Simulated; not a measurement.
{"formula": "ThOs4As12", "space_group": "Im-3", "property": "electric field gradients and quadrupole couplings", "method": {"name": "r²SCAN", "program": "dft", "known_error": "These runs use's own PAW data, which differ from the ground state's."}, "notes": ["The gradients are for atoms at rest. Vzz is the tensor's principal value of largest size. A coupling is the size of eQVzz/h, for the isotope's tabulated quadrupole moment Q (Stone, IAEA, INDC(NDS)-0833, 2021).", "Spin–orbit coupling is left out, which can move the gradients at and beside Th and Os. In our tests it moved some heavy elements' by next to nothing, and Bi's in Bi₂Se₃ by over half.", "We haven't compared a gradient at Os with measurement, so the known error doesn't cover it."], "structure": {"cell": {"a": 8.56}, "sites": [["Th", "2a", 0, 0, 0], ["Os", "8c", 0.25, 0.25, 0.25], ["As", "24g", 0, 0.1487, 0.347]], "relaxed_in": "r²SCAN", "starting_structure": "a calculated one from the Materials Project"}, "values": {"sites": {"Th": {"Vzz_1e21_V_per_m2": 0.0}, "Os": {"Vzz_1e21_V_per_m2": 11.0, "asymmetry": 0.0, "Vzz_axis": "along ⟨111⟩", "isotope": "189Os", "quadrupole_coupling_size_MHz": 229, "highest_NQR_line_MHz": 115}, "As": {"Vzz_1e21_V_per_m2": -15.2, "asymmetry": 0.37, "isotope": "75As", "quadrupole_coupling_size_MHz": 115, "highest_NQR_line_MHz": 58.6}}}, "ground_state": {"method": "r²SCAN", "program": "dft", "energy_above_hull_meV_per_atom": 0, "magnetic_order": "none"}, "notes_on_the_results": {"notes": ["Among the atoms of Os, Vzz lies along 4 different directions.", "By Löwdin's projections in the DFT code, Os's d orbitals hold 7.18 electrons, and dxy + dx²−y² − (dxz + dyz)/2 − dz² is +0.07, with z along the axis of Vzz. These counts move charge from anions to cations, so they compare only between sites with like neighbours, and to about 0.03 electron. A positive imbalance makes Vzz more positive, but uneven p orbitals, which aren't counted, often outweigh it.", "The remaining notes are on the crystal's structure and ground state.", "At its size, the gap in r²SCAN is typically 20 to 40% too narrow, by our tests, and can be under half the real one."]}, "run_times": {"this_property": ["r²SCAN single point with electric field gradients (17 atoms, 5×5×5 k-mesh): 29 s on 4 vCPUs (Intel Xeon).", "r²SCAN single point (17 atoms, 5×5×5 k-mesh): 16 s on 4 vCPUs (AMD EPYC).", "Together these used 3.0 vCPU-minutes."]}}